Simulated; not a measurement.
{"formula": "HgCd2Te2Se", "space_group": "Cmc2_1", "property": "infrared spectrum", "method": {"name": "r²SCAN+rVV10, from the harmonic vibrations at Γ and the Born charges, with the response to a field in r²SCAN", "program": "dft", "known_error": "In our tests of r²SCAN on 200 measured infrared and Raman lines of 41 crystals, half of the frequencies were within 1.6% and nine in ten within 7%, soft ones worst, but no intensity was compared with a measurement."}, "notes": ["By symmetry, the optical modes are 8A2, seen in Raman spectra alone; and 9A1 + 7B1 + 9B2, seen in both Raman and infrared spectra.", "Only a few kinds of bond are examined in naming a mode's motion, so it may also stretch others.", "The lines are at their harmonic, transverse frequencies. Stability away from Γ wasn't calculated. Intensities are areas, averaged over directions and for a mole of the formula as it's written. A relative one has the largest as 100, and is null where symmetry forbids the line. Brackets give the direction of the field that is absorbed. Only the main shares of the kinetic energy are given.", "The values leave out spin–orbit coupling.", "The remaining notes are on the crystal's structure and ground state.", "Without spin–orbit coupling, a narrow gap in r²SCAN+rVV10 of a compound of Sb, Te, Hg or Tl can be too wide as well as too narrow.", "With spin–orbit coupling a gap in r²SCAN+rVV10 is usually too narrow, so it needn't be nearer the real one than the gap without."], "caution": "Some of these results are doubtful; see the notes after them.", "structure": {"cell": {"a": 13.528, "b": 7.801, "c": 7.404}, "sites": [["Hg", "4a", 0, 0.1631, 0], ["Cd", "8b", 0.158, 0.3232, 0.4751], ["Te", "8b", 0.1656, 0.3336, 0.8561], ["Se", "4a", 0, 0.1575, 0.361]], "relaxed_in": "r²SCAN+rVV10", "starting_structure": "a calculated one from the Alexandria database"}, "values": {"infrared_active_lines": 25, "strongest_line_cm-1": 137, "its_intensity_km_per_mol": 229, "total_intensity_km_per_mol": 872, "highest_polar_longitudinal_frequency_cm-1": 195, "lines": [{"frequency_cm-1": 20, "symmetry": "A1 (∥ c)", "relative_intensity": 0, "raman_active": true, "kinetic_energy": "Hg 58%, Cd 16%, Te 16%"}, {"frequency_cm-1": 22, "symmetry": "A2", "relative_intensity": null, "raman_active": true, "kinetic_energy": "Hg 45%, Te 28%, Cd 22%"}, {"frequency_cm-1": 32, "symmetry": "A1 (∥ c)", "relative_intensity": 0, "raman_active": true, "kinetic_energy": "Hg 40%, Cd 32%, Te 24%"}, {"frequency_cm-1": 34, "symmetry": "B2 (∥ b)", "relative_intensity": 0, "raman_active": true, "kinetic_energy": "Hg 61%, Cd 18%"}, {"frequency_cm-1": 36, "symmetry": "B1 (∥ a)", "relative_intensity": 3, "raman_active": true, "kinetic_energy": "Hg 39%, Cd 37%"}, {"frequency_cm-1": 40, "symmetry": "A1 (∥ c)", "relative_intensity": 0, "raman_active": true, "kinetic_energy": "Cd 49%, Te 27%, Hg 22%"}, {"frequency_cm-1": 41, "symmetry": "A2", "relative_intensity": null, "raman_active": true, "kinetic_energy": "Cd 48%, Te 29%, Hg 18%"}, {"frequency_cm-1": 42, "symmetry": "B2 (∥ b)", "relative_intensity": 0, "raman_active": true, "kinetic_energy": "Cd 38%, Hg 34%, Te 21%"}, {"frequency_cm-1": 44, "symmetry": "B1 (∥ a)", "relative_intensity": 0, "raman_active": true, "kinetic_energy": "Cd 64%, Te 36%"}, {"frequency_cm-1": 46, "symmetry": "A2", "relative_intensity": null, "raman_active": true, "kinetic_energy": "Cd 63%, Te 25%"}, {"frequency_cm-1": 93, "symmetry": "B2 (∥ b)", "relative_intensity": 5, "raman_active": true, "kinetic_energy": "Hg 42%, Cd 29%, Te 28%"}, {"frequency_cm-1": 98, "symmetry": "A2", "relative_intensity": null, "raman_active": true, "kinetic_energy": "Cd 58%, Hg 22%, Te 17%"}, {"frequency_cm-1": 99, "symmetry": "B1 (∥ a)", "relative_intensity": 2, "raman_active": true, "kinetic_energy": "Cd 61%, Hg 20%"}, {"frequency_cm-1": 103, "symmetry": "A1 (∥ c)", "relative_intensity": 1, "raman_active": true, "kinetic_energy": "Cd 55%, Hg 26%, Se 18%"}, {"frequency_cm-1": 104, "symmetry": "B2 (∥ b)", "relative_intensity": 2, "raman_active": true, "kinetic_energy": "Cd 59%, Te 21%, Hg 18%"}, {"frequency_cm-1": 127, "symmetry": "A2", "relative_intensity": null, "raman_active": true, "kinetic_energy": "Te 77%"}, {"frequency_cm-1": 127, "symmetry": "A1 (∥ c)", "relative_intensity": 13, "raman_active": true, "kinetic_energy": "Te 78%"}, {"frequency_cm-1": 128, "symmetry": "B1 (∥ a)", "relative_intensity": 20, "raman_active": true, "kinetic_energy": "Te 79%"}, {"frequency_cm-1": 135, "symmetry": "B1 (∥ a)", "relative_intensity": 60, "raman_active": true, "kinetic_energy": "Te 53%, Cd 45%"}, {"frequency_cm-1": 137, "symmetry": "A1 (∥ c)", "relative_intensity": 100, "raman_active": true, "kinetic_energy": "Cd 42%, Te 36%, Se 18%"}, {"frequency_cm-1": 137, "symmetry": "B2 (∥ b)", "relative_intensity": 54, "raman_active": true, "kinetic_energy": "Te 50%, Cd 44%"}, {"frequency_cm-1": 138, "symmetry": "A2", "relative_intensity": null, "raman_active": true, "kinetic_energy": "Te 59%, Cd 36%"}, {"frequency_cm-1": 138, "symmetry": "B2 (∥ b)", "relative_intensity": 28, "raman_active": true, "kinetic_energy": "Te 49%, Se 31%, Cd 17%"}, {"frequency_cm-1": 148, "symmetry": "A2", "relative_intensity": null, "raman_active": true, "kinetic_energy": "Te 63%, Cd 36%"}, {"frequency_cm-1": 149, "symmetry": "A1 (∥ c)", "relative_intensity": 8, "raman_active": true, "kinetic_energy": "Te 59%, Cd 36%"}, {"frequency_cm-1": 149, "symmetry": "B2 (∥ b)", "relative_intensity": 10, "raman_active": true, "kinetic_energy": "Te 63%, Cd 35%"}, {"frequency_cm-1": 150, "symmetry": "B1 (∥ a)", "relative_intensity": 0, "raman_active": true, "kinetic_energy": "Te 65%, Cd 35%"}, {"frequency_cm-1": 159, "symmetry": "A1 (∥ c)", "relative_intensity": 11, "raman_active": true, "kinetic_energy": "Se 64%, Te 17%", "motion": "stretches Hg–Se"}, {"frequency_cm-1": 161, "symmetry": "B2 (∥ b)", "relative_intensity": 10, "raman_active": true, "kinetic_energy": "Se 62%, Te 20%", "motion": "stretches Hg–Se"}, {"frequency_cm-1": 174, "symmetry": "B2 (∥ b)", "relative_intensity": 11, "raman_active": true, "kinetic_energy": "Se 78%, Cd 17%", "motion": "stretches Cd–Se and Hg–Se"}, {"frequency_cm-1": 174, "symmetry": "A1 (∥ c)", "relative_intensity": 4, "raman_active": true, "kinetic_energy": "Se 68%, Cd 23%", "motion": "stretches Cd–Se and Hg–Se"}, {"frequency_cm-1": 182, "symmetry": "A2", "relative_intensity": null, "raman_active": true, "kinetic_energy": "Se 68%, Cd 30%", "motion": "stretches Cd–Se"}, {"frequency_cm-1": 185, "symmetry": "B1 (∥ a)", "relative_intensity": 38, "raman_active": true, "kinetic_energy": "Se 66%, Cd 27%", "motion": "stretches Cd–Se"}]}, "ground_state": {"method": "r²SCAN+rVV10", "program": "dft", "energy_above_hull_meV_per_atom": 35, "magnetic_order": "none"}, "notes_on_the_results": {"notes": ["The Born charges, as means over directions and each element's atoms, are 2.73 for Hg, 2.23 for Cd, −2.24 for Te and −2.70 for Se.", "The lowest vibration at Γ, at 20 cm⁻¹, is too near zero to tell whether the crystal would distort."]}, "run_times": {"this_property": ["r²SCAN+rVV10 finite-difference Γ-point phonons with their ground state (12 atoms, 5×5×5 k-mesh): 5.2 min on 16 vCPUs (AMD EPYC).", "r²SCAN DFPT permittivity and Born charges with their ground state (12 atoms, 5×5×5 k-mesh, further k-points of its own for the field's response): 9.0 min on 4 vCPUs (Intel Xeon Platinum 8488C).", "Together these used 2.0 vCPU-hours."]}}